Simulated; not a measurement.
{"formula": "Tl2Cu2SnS4", "space_group": "Ibam", "property": "a calculation that gave no result", "of": "the paramagnet's gap, local moments and mass enhancement, from its d electrons' repulsion", "method": {"name": "DFT+DMFT, starting from the crystal as relaxed in r²SCAN", "program": "Quantum ESPRESSO 7.5", "settings": {"double_counting": "fixed", "bands": "pbesol", "kelvin": 600, "anion_u": true}, "in_general": "Dynamical mean-field theory solves open d shells' density–density repulsion by quantum Monte Carlo, without magnetic order, spin–orbit coupling or correlations between atoms. It starts from DFT, with a fixed U lowering anions' p levels. U is from linear response (±0.5 eV), and J 70% of the atom's. Gaps are mostly within 1 eV of measurement (Fe₂O₃'s is nearly doubled), γ within about threefold. Some Mott insulators stay metallic. This calculation starts from PBEsol's bands. In our tests its gaps on r²SCAN's and PBEsol's bands differed by up to about 0.8 eV, either way. On r²SCAN's its γ was lower in 9 of 10 metals, typically by 15%, and so further below measurement in 8. On r²SCAN's bands over a third of the high-spin oxides of Mn, Fe and Co didn't settle, and so got no values. On PBEsol's, the fluoride MnF₂'s gap is 2 to 4 eV too narrow. Quantum ESPRESSO gives the bands and U. TRIQS gives the orbitals and lattice sums, and w2dynamics the Monte Carlo, which TRIQS repeats. Our own scripts run the loop, fit the self-energy, and derive gaps, masses and γ."}, "notes": ["Its times may leave out other runs that it had begun."], "structure": {"cell": {"a": 5.29, "b": 11.503, "c": 13.614}, "sites": [["Tl", "8j", 0.2364, 0.3789, 0], ["Cu", "8g", 0, 0.2748, 0.25], ["Sn", "4a", 0, 0, 0.25], ["S", "16k", 0.2328, 0.1308, 0.1448]], "relaxed_in": "r²SCAN", "starting_structure": "a measured one from the Crystallography Open Database"}, "notes_on_the_results": {"notes": ["In PBEsol without spin, the d shell of Cu has under 0.25 states in the nearest 1.5 eV of the filled bands or of the empty ones. That is this method's cut-off, so it finds no open shell to correlate."]}, "run_times": {"this_calculation": ["Quantum ESPRESSO, PBEsol ground state with its orbital projections (18 atoms): 2.3 min on 16 vCPUs (AMD EPYC)."]}}